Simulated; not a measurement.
{"formula": "C12H10CuN2O6", "space_group": "Cc", "property": "relaxed structure and formation energy", "method": {"name": "r²SCAN+rVV10", "program": "dft", "known_error": "On molecular and organic crystals with hydrogen in our tests, none with a Hubbard U, it put 14 formation energies 0.1 eV per atom below their measured enthalpies, and made volumes 5% too small, on average. Its competing phases and elements may have used one too. Put on one zero, their energies agreed within 0.13 meV per atom in nine of ten, but about one magnetic run in fifty ended in another state."}, "notes": ["The hull is built from a list of measured and predicted phases of these elements, in the same method. Most of those were relaxed by a learned potential and then loosely by DFT, which in a few left the potential's cell as it was.", "In our tests the cohesive energies of 22 transition metals missed by 0.4 eV per atom on average, and a compound carries its elements' errors in proportion.", "The formation energy leaves out zero-point energy, which matters with so much hydrogen.", "An organic compound can lie far above the hull and still keep, since its bonds change only over high barriers.", "The groups are judged by their atoms' distances, and leave out bonds to metals.", "A label such as N1 counts that element's sites, in the structure's order.", "The formation energy is relative to N₂ molecules, H₂ molecules, fcc Cu, graphite and O₂ molecules.", "Our list of phases has no other structure of this formula, so none was compared.", "r²SCAN binds monovalent Cu in oxides too weakly against divalent Cu and the metal, by about 0.1 eV for each Cu atom in our test against measurement. So it makes Cu₂O unstable against CuO and Cu, though the real one is stable.", "Without a U, the gap in r²SCAN+rVV10 of a compound with moments on an open d shell can be several times too narrow.", "r²SCAN+rVV10 can choose the wrong magnetic order, or give one to a crystal that really has none."], "values": {"formation_energy_eV_per_atom": -0.411, "energy_above_hull_meV_per_atom": 211, "cohesive_energy_eV_per_atom": 5.14, "band_gap_eV": 1.11, "gap_is_direct": true, "least_direct_gap_eV": 1.11, "density_g_per_cm3": 1.99, "volume_Å3_per_atom": 9.2, "magnetic_order": "antiferromagnetic", "kind_of_order_is_decided_in_this_method": true, "net_moment_μB_per_formula_unit": 0.0, "covalent_groups_of_non_metals_per_formula_unit": {"C12H8N2O5": 1, "H2O": 1}, "dimensions_of_bonding": 1, "is_polar": true, "nearest_neighbours_Å": {"H–O": 0.97, "H–C": 1.08, "C–O": 1.23, "N–C": 1.35, "C–C": 1.38, "N–Cu": 1.96}, "neighbours": {"N1 and N2": "2 C at 1.35 to 1.36 Å (106 to 107° apart) and 1 Cu at 1.96 to 1.98 Å", "H1, H2, H3, H5, H6, H8 and H9": "1 C at 1.08 to 1.09 Å", "H4": "1 O at 0.97 Å, facing 1 O at 1.90 Å (O–H···O 169°)", "H7 and H10": "1 O at 0.99 to 1.02 Å, facing 1 O at 1.56 to 1.67 Å (O–H···O 175 to 176°)", "Cu": "2 N at 1.96 and 1.98 Å and 3 O (1 at 1.98, 1 at 1.99 and 1 at 2.30 Å)", "C1": "2 N at 1.35 and 1.36 Å and 1 C at 1.45 Å", "C2, C4, C5 and C7": "1 H at 1.08 Å and 2 C at 1.38 to 1.40 Å (C–C–C 120 to 121°)", "C3": "3 C (2 at 1.40 and 1 at 1.45 Å)", "C6": "1 O at 1.36 Å and 2 C at 1.39 and 1.40 Å", "C8": "3 H (1 at 1.08 and 2 at 1.09 Å) and 1 O at 1.43 Å", "C9 and C10": "2 O at 1.23 to 1.31 Å (122 to 124° apart) and 1 C at 1.46 Å", "C11 and C12": "1 N at 1.36 Å and 2 C at 1.38 to 1.46 Å", "O1": "2 H at 0.97 and 0.99 Å (108° apart) and 1 Cu at 1.98 Å", "O2": "2 C at 1.36 and 1.43 Å (117° apart)", "O3": "1 C at 1.26 Å", "O4": "1 H at 1.02 Å and 1 C at 1.31 Å", "O5": "1 C at 1.27 Å and 1 Cu at 1.99 Å (C–O–Cu 111°)", "O6": "1 C at 1.23 Å and 1 Cu at 2.30 Å (C–O–Cu 108°)"}, "lowest_mixture_of_other_formulas": [{"formula": "NH4HCO3", "space_group": "Pccn", "share_of_atoms": 0.645, "formation_energy_eV_per_atom": -0.965, "structure_is_from": "the Materials Project"}, {"formula": "C", "share_of_atoms": 0.323}, {"formula": "Cu", "share_of_atoms": 0.032}], "energy_above_that_mixture_meV_per_atom": 211}, "structure": {"cell": {"a": 11.277, "b": 8.283, "c": 12.259, "beta": 94.66}, "sites": [["N", "4a", 0, 0.0162, 0], ["N", "4a", 0.0096, 0.0227, 0.3213], ["H", "4a", 0.0412, 0.318, 0.0558], ["H", "4a", 0.1274, 0.4147, 0.5437], ["H", "4a", 0.1358, 0.2092, 0.7311], ["H", "4a", 0.2088, 0.1743, 0.2424], ["H", "4a", 0.1924, 0.1522, 0.4954], ["H", "4a", 0.2198, 0.4844, 0.7182], ["H", "4a", 0.2397, 0.1197, 0.1237], ["H", "4a", 0.3372, 0.134, 0.4476], ["H", "4a", 0.3048, 0.2991, 0.5314], ["H", "4a", 0.3549, 0.1078, 0.9115], ["Cu", "4a", 0.0147, 0.0283, 0.1616], ["C", "4a", 0.0336, 0.0807, 0.9053], ["C", "4a", 0.0814, 0.3509, 0.9818], ["C", "4a", 0.0827, 0.2417, 0.895], ["C", "4a", 0.1304, 0.4964, 0.4752], ["C", "4a", 0.1309, 0.2927, 0.7988], ["C", "4a", 0.181, 0.4497, 0.3801], ["C", "4a", 0.1787, 0.4454, 0.7907], ["C", "4a", 0.2685, 0.2177, 0.4675], ["C", "4a", 0.3938, 0.2808, 0.0571], ["C", "4a", 0.4151, 0.2152, 0.789], ["C", "4a", 0.4507, 0.3698, 0.973], ["C", "4a", 0.4574, 0.3449, 0.8626], ["O", "4a", 0.1795, 0.1132, 0.178], ["O", "4a", 0.2359, 0.3053, 0.3689], ["O", "4a", 0.341, 0.1497, 0.0337], ["O", "4a", 0.3645, 0.0897, 0.8305], ["O", "4a", 0.3992, 0.3466, 0.151], ["O", "4a", 0.4266, 0.227, 0.6902]], "relaxed_in": "r²SCAN+rVV10", "before_relaxation": {"source": "a measured one from the Crystallography Open Database", "space_group": "Cc", "cell": {"a": 11.667, "b": 8.361, "c": 12.363, "beta": 93.22}, "sites": [["N", "4a", 0, 0.0168, 0], ["N", "4a", 0.0079, 0.017, 0.3209], ["H", "4a", 0.0446, 0.3218, 0.0453], ["H", "4a", 0.1251, 0.4292, 0.5349], ["H", "4a", 0.1341, 0.2265, 0.7435], ["H", "4a", 0.1882, 0.1448, 0.239], ["H", "4a", 0.1939, 0.1963, 0.5046], ["H", "4a", 0.2084, 0.4784, 0.7308], ["H", "4a", 0.2267, 0.1195, 0.1311], ["H", "4a", 0.2941, 0.1173, 0.4443], ["H", "4a", 0.3151, 0.2778, 0.5079], ["H", "4a", 0.3467, 0.1205, 0.8913], ["Cu", "4a", 0.0141, 0.0238, 0.1619], ["C", "4a", 0.0332, 0.0825, 0.9064], ["C", "4a", 0.0792, 0.3517, 0.9824], ["C", "4a", 0.0815, 0.2433, 0.8971], ["C", "4a", 0.1266, 0.4987, 0.4763], ["C", "4a", 0.1318, 0.2956, 0.8022], ["C", "4a", 0.1764, 0.4517, 0.3826], ["C", "4a", 0.1771, 0.4454, 0.7946], ["C", "4a", 0.2602, 0.2169, 0.4642], ["C", "4a", 0.3943, 0.2809, 0.0566], ["C", "4a", 0.4147, 0.2262, 0.7886], ["C", "4a", 0.4499, 0.3726, 0.9725], ["C", "4a", 0.4557, 0.3525, 0.8633], ["O", "4a", 0.1752, 0.1053, 0.1762], ["O", "4a", 0.2271, 0.3047, 0.3691], ["O", "4a", 0.341, 0.1553, 0.0325], ["O", "4a", 0.3643, 0.1004, 0.8295], ["O", "4a", 0.405, 0.3411, 0.1512], ["O", "4a", 0.4256, 0.2399, 0.6921]]}}, "measured": ["Measured at an unlisted temperature: a = 11.667 Å, b = 8.361 Å, c = 12.363 Å and β = 93.22° (Cao et al., CrystEngComm, 2012; COD 7208062). The relaxed volume is 5.2% smaller. In the measured cell, the relaxed fractional coordinates put every atom but H within 0.11 Å of its measured place, and every H within 0.51 Å. A measured place of H is often rough, above all where it was found with X-rays, which hardly see H and put it too near the atom that it is bonded to."], "notes_on_the_results": {"notes": ["DFT reaches this structure both by itself and after a learned potential has taken the relaxation's first steps. No distortion of lower symmetry was looked for, except any that an order of spins or orbitals brings, so the crystal may be unstable against one.", "Its volume ends 5% smaller than in the measured structure from which it began. The calculation leaves out thermal and zero-point expansion.", "The strongest bonds, judged by their lengths, form chains, and the shortest contact between those is H–O at 1.67 Å. Between atoms other than H it is O–O at 2.66 Å.", "The band gap is direct, at the zone-boundary point k = (0.5, 0.5, −0.5). The valence bands are as high at the zone-boundary point k = (0.5, 0.5, 0), to within 0.01 eV. The conduction bands are as low at the zone-boundary point k = (0, 0, 0.5), to within 0.01 eV. Here k is in the reciprocal axes of the conventional cell."]}, "run_times": {"relaxation_and_ground_state": ["The learned potential PET-MAD, first guess at the structure, which DFT may not use (62 atoms): 38 s on 4 vCPUs (AMD EPYC).", "r²SCAN+rVV10 single point, 13 runs: from 23 s (62 atoms, 48 k-points, light settings) to 1.7 min (62 atoms, 128 k-points, spin-polarised) on 16 vCPUs (AMD EPYC), summing to 12 min.", "r²SCAN+rVV10 relaxation, 4 runs (62 atoms, spin-polarised): from 70 s (18 k-points, 12 steps) to 3.8 min (72 k-points, 7 steps) on 16 vCPUs (AMD EPYC), summing to 9.1 min.", "r²SCAN+rVV10 single point with band energies, 2 runs (62 atoms, 72 k-points, spin-polarised): 2.8 min (bands at 93 k-points) and 3.1 min (bands at 90 k-points) on 16 vCPUs (AMD EPYC).", "Together these used 7.1 vCPU-hours."]}}